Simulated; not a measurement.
{"formula": "PtS2", "space_group": "P-3m1", "property": "point defect", "of": {"defect": "interstitial Li"}, "method": {"name": "r²SCAN+rVV10 supercell at one k-point, searched from several starting structures in PBEsol, corrected for its size, and set against HSE06's band edges", "program": "VASP 6.6.1, with our DFT code for the band edges and the permittivity, and pydefect 0.10.1 for the correction", "known_error": "This sort of defect wasn't checked systematically, but donors' levels deeper than 0.1 eV were 0.4 eV from measured ones on average, and anion vacancies' 0.6 eV; formation energies were 0.5 eV off for Schottky and Frenkel pairs, nearly all in halides, and a like calculation of neutral oxygen vacancies was 0.8 eV off."}, "notes": ["Charges from +1 to −1 were calculated, in a supercell of 54 atoms whose images lie 10.7 Å apart. There, at one mean-value k-point, away from Γ, VASP relaxed seven defect structures with PBEsol, and then, with r²SCAN+rVV10, the best at each charge that the defect held. A relaxation stops, often at its first step in the second functional, once it is predicted to gain under 4 meV more in the first or 8 meV in the second, and that gain is counted. One that runs out of steps may have up to 50 meV left. The size correction (after Kumagai and Oba) uses a static permittivity of 9.9 to 19.4 by axis.", "This method can miss carriers that trap themselves on low-spin Co in its oxides, so it may miss one on Pt here, and a shallow level may in truth be deep.", "Only the nearest neighbours are listed, so longer bonds may be left out."], "caution": "The crystal's structure or ground state is in some doubt; see the notes after the results.", "values": {"host_band_gap_eV": 1.22, "stable_charges": [1, 0], "transition_levels": [{"charges": "+1/0", "above_valence_band_eV": 1.2, "below_conduction_band_eV": 0.02, "kind": "shallow donor"}], "formation_energy_with_fermi_level_at_valence_band_top_eV": {"+1": -0.06, "0": 1.14}, "formation_energy_with_fermi_level_in_mid_gap_eV": 0.55, "growth_for_these_energies": {"favours_the_defect": "most", "chemical_potentials_from_elements_at_0_K_eV": {"Li": -2.12}, "in_equilibrium_with": ["solid PtS from the Materials Project", "solid Li₂S from the Materials Project"]}}, "structure": {"cell": {"a": 3.552, "c": 5.127}, "sites": [["Pt", "1a", 0, 0, 0], ["S", "2d", "1/3", "2/3", 0.2391]], "relaxed_in": "r²SCAN+rVV10", "starting_structure": "a measured one from the Crystallography Open Database"}, "ground_state": {"method": "r²SCAN+rVV10", "program": "our DFT code", "energy_above_hull_meV_per_atom": 0, "magnetic_order": "none"}, "notes_on_the_results": {"notes": ["Aligned by the mean electrostatic potential, HSE06's valence-band top lies 0.21 eV below r²SCAN+rVV10's, and its conduction-band bottom 0.23 eV above r²SCAN+rVV10's, whose gap is 0.77 eV with the supercell's settings. These values leave out spin–orbit coupling, which widens the ground state's gap by 0.05 eV. Unless it is said below, a deep level stays put while those edges move, so its depth changes by that edge's shift.", "The level (+1/0) is shallow: no deeper state of its electron was found by a search that began in PBEsol, and a hydrogen-like model with a calculated band mass of 0.33 free-electron masses binds it by roughly 0.019 eV.", "At a charge of +1, it has 6 S at 2.49 Å and 2 Pt at 2.67 Å.", "From its element at 0 K, whatever else that would form, it costs 2.12 eV less.", "With the Fermi level less than 0.06 eV above the valence-band top its energy is below zero, so it would form until it had pushed the Fermi level back.", "The remaining notes are on the crystal's structure and ground state.", "At its size, the gap in r²SCAN+rVV10 is typically 20 to 40% too narrow, by our tests, and can be under half the real one."]}, "run_times": {"this_property": ["Our DFT code, r²SCAN single point, 2 runs (3 atoms): 2 s (240 k-points) and 7 s (864 k-points) on 4 vCPUs (Intel Xeon).", "Our DFT code, r²SCAN single point with band energies, 4 runs (3 atoms): from 2 s (384 k-points, bands at 4 k-points) to 11 s (450 k-points, bands at 232 k-points) on 4 vCPUs, summing to 23 s.", "Our DFT code, HSE06 single point with band energies (3 atoms, 288 k-points, bands at 3 k-points): 16 s on 16 vCPUs (AMD EPYC).", "Our DFT code, HSE06 single point (3 atoms, 288 k-points): 7 s on 16 vCPUs (AMD EPYC).", "Our DFT code, r²SCAN DFPT Γ-point phonons, permittivity and Born charges with their ground state (3 atoms, 450 k-points, 576-point k-mesh for the field's response in a reduced basis): 79 s on 4 vCPUs (AMD EPYC).", "pydefect, finite-size charge corrections, 7 runs: 2 to 3 s each on 4 vCPUs (Intel Xeon), summing to 15 s.", "Its runs, timed or not, include those on the perfect crystal, and any on an element, but not those behind its hull of competing phases."]}}